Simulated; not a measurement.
{"formula": "Zn2Fe(PO4)2", "space_group": "P-1", "property": "magnetic ordering temperature, exchange couplings and magnons", "method": {"name": "r²SCAN+U (U = 2.5 eV on Fe) fit to collinear orders' energies, with a classical Monte Carlo", "program": "The DFT code and UppASD 6.0.2", "known_error": "On oxides and fluorides with a U it was mostly too low, and came within a quarter of the measured ordering temperature for 7 of 9 in our first test but only 1 of 11 in a second, where it gave 0.1 to 2 times the measured one, and it was far too high for a ferromagnetic iodide."}, "notes": ["These values belong to the calculated collinear order, which may well not be the real one, and another order would have others.", "The couplings are from the energies of collinear orders, with the relaxed crystal held. 14 runs were made, in cells of up to 26 atoms. The k-meshes have 32 to 40 points.", "The model leaves out anisotropy, which can hold a collinear order against a small gain.", "The Curie–Weiss temperature is much rougher than an ordering temperature, and can have the wrong sign where couplings compete.", "A coupling's neighbours are the number of such pairs that an atom of its first site has, on average.", "With the same couplings, quantum spins S would have mean-field and Curie–Weiss temperatures (S + 1)/S times as large as these classical ones.", "With a U the couplings and magnons may still be too strong. Classical spins order too low, which can hide that in the temperature.", "The remaining notes are on the crystal's structure and ground state.", "The crystal's structure is within 0.1 Å of space group P-3.", "In our tests on oxides, the gap in r²SCAN with a U missed measured ones by 0.5 eV on average, and was about as often too wide as too narrow.", "r²SCAN+U can choose the wrong magnetic order, or give one to a crystal that really has none.", "With a U, an order of the d orbitals can distort a crystal far more than it really does."], "caution": "Some of these results are doubtful; see the notes after them.", "values": {"curie_temperature_K": null, "mean_field_temperature_K": null, "curie_weiss_temperature_K": -0.028, "model_keeps_the_order": false, "magnon_bandwidth_meV": null, "mean_spins_with_what_they_induce_μB": {"Fe": 4.0}, "chief_couplings": [{"pair": "Fe–Fe", "distance_Å": 5.0, "neighbours": 2, "J_meV": 0.01}, {"pair": "Fe–Fe", "distance_Å": 5.04, "neighbours": 2, "J_meV": 0.03}, {"pair": "Fe–Fe", "distance_Å": 5.06, "neighbours": 2, "J_meV": -0.03}, {"pair": "Fe–Fe", "distance_Å": 7.17, "neighbours": 2, "J_meV": 0.0}, {"pair": "Fe–Fe", "distance_Å": 8.72, "neighbours": 2, "J_meV": 0.0}, {"pair": "Fe–Fe", "distance_Å": 8.75, "neighbours": 2, "J_meV": 0.0}, {"pair": "Fe–Fe", "distance_Å": 8.77, "neighbours": 2, "J_meV": 0.0}]}, "structure": {"cell": {"a": 5.003, "b": 5.038, "c": 7.174, "alpha": 89.74, "beta": 89.59, "gamma": 60.46}, "sites": [["Zn", "2i", 0.3335, 0.3309, 0.7214], ["Fe", "1a", 0, 0, 0], ["P", "2i", 0.333, 0.3332, 0.2501], ["O", "2i", 0.0462, 0.3256, 0.1752], ["O", "2i", 0.327, 0.6257, 0.1753], ["O", "2i", 0.3335, 0.33, 0.459], ["O", "2i", 0.3732, 0.9501, 0.8259]], "relaxed_in": "r²SCAN+U (U = 2.5 eV on Fe)", "starting_structure": "a calculated one, made by putting other elements into a structure from the Materials Project or the Crystallography Open Database and relaxing it with the learned potential PET-OMat"}, "ground_state": {"method": "r²SCAN+U", "program": "dft", "energy_above_hull_meV_per_atom": 5, "magnetic_order": "ferromagnetic", "kind_of_order_is_decided_in_this_method": false}, "notes_on_the_results": {"notes": ["They are fitted to E = −Σ J e·e over pairs of unit vectors, so a positive J favours parallel spins. There are 7 couplings, out to 8.8 Å, which take in those of longer bonds. The fit has no separate term for 2 bonds within that reach. They have as many terms as there are energies, so nothing tests the fit. One of the orders lies 0.05 meV per spin below the calculated order.", "All of one atom's couplings add up to: Fe −0.01 meV.", "Cooled in UppASD, the model ends in a spiral with a period of about 9.3 Å, 0.05 meV per spin below this order. In that state the Fe–Fe pairs at 5.00 Å that are parallel in this order have a mean cosine of −0.81, and the Fe–Fe pairs at 5.06 Å that are parallel in this order have a mean cosine of −0.90.", "In a classical Monte Carlo (UppASD) the cooled state orders at 0.16 K, against 0.37 K in mean field. Since that state isn't the collinear order that was calculated, neither of its temperatures is given as a value.", "The remaining notes are on the crystal's structure and ground state.", "The crystal's relaxation began in space group P-3 with 13 atoms in the primitive cell, and didn't keep that symmetry.", "The magnetic order is undecided, since the lowest states are too close to rank with confidence.", "The gap depends on the order: in r²SCAN+U and on the same k-points, another state, with opposed spins and no net moment, has a gap that is 0.10 eV wider."]}, "run_times": {"this_property": ["r²SCAN+U single point, 14 runs (26 atoms, spin-polarised): from 10 s (32 k-points) to 20 s (36 k-points) on 16 vCPUs (AMD EPYC), summing to 3.2 min.", "UppASD, classical Heisenberg Monte Carlo temperature scan with the model's ground state (1 spin and 7 couplings per cell, supercells of some thousands of spins): 83 s on 16 vCPUs (AMD EPYC).", "Together these used 73 vCPU-minutes."]}}